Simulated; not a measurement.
{"formula": "K2BiPuO6", "space_group": "Fm-3m", "property": "relaxed structure and formation energy", "method": {"name": "r²SCAN+U (U = 1 eV on Pu)", "program": "dft", "known_error": "On 18 oxides and halides of Np and Pu in our tests, each left out of the fit of its elements' energies, it missed measured formation enthalpies by 0.04 eV per atom on average, but, partly against estimated enthalpies, it put some halides 0.05 to 0.27 too low."}, "notes": ["A learned potential took the relaxation's first steps, and DFT finished it. No distortion of lower symmetry was looked for, except any that an order of spins or orbitals brings, so the crystal may be unstable against one.", "The values with spin–orbit coupling rest on a further run, with no atom moved and the spins started along c. All the others leave it out. Without spin–orbit coupling, the formation energy of a compound of Pb or Bi is probably too low.", "The hull is built from a list of measured and predicted phases of these elements, in the same method. Most of those were relaxed by a learned potential and then loosely by DFT, which in a few left the potential's cell as it was.", "The energies of the metals with a U, and of O₂, F₂ and Cl₂, each have a shift that is fitted to measured formation enthalpies.", "The density takes Pu's mass number as 244.", "The formation energy is relative to bcc K, rhombohedral Bi, Pu's fitted energy and O₂'s fitted energy.", "Our list of phases has no other structure of this formula, so none was compared.", "The moments on plutonium are the spins alone, without the orbital moment, which opposes the spin and is usually as large or larger. The real moments on plutonium, and their order, may be quite different, or they may vanish.", "Plutonium has no stable isotope, so this crystal is radioactive.", "Its gap is called direct or indirect in the zone of the magnetic cell, which is twice as large as the crystal's primitive cell and folds its bands.", "Its two gaps alone don't show whether spin–orbit coupling has inverted the bands.", "The formation energy isn't corrected for spin–orbit coupling.", "In our tests on NpO₂ and PuO₂, the gap in r²SCAN+U was 0.9 to 1.4 eV too narrow (against the measured gaps in McCleskey et al., J. Appl. Phys. 113, 013515, 2013).", "With spin–orbit coupling a gap in r²SCAN+U is usually too narrow, unless the bands are inverted, so it needn't be nearer the real one than the gap without.", "r²SCAN+U can choose the wrong magnetic order, or give one to a crystal that really has none."], "caution": "Some of these results are doubtful; see the notes after them.", "structure": {"cell": {"a": 8.602}, "sites": [["K", "8c", 0.25, 0.25, 0.25], ["Bi", "4a", 0, 0, 0], ["Pu", "4b", 0.5, 0.5, 0.5], ["O", "24e", 0.2658, 0, 0]], "relaxed_in": "r²SCAN+U (U = 1 eV on Pu)", "before_relaxation": {"source": "a calculated one from the Alexandria database", "space_group": "Fm-3m", "cell": {"a": 8.716}, "sites": [["K", "8c", 0.25, 0.25, 0.25], ["Bi", "4a", 0, 0, 0], ["Pu", "4b", 0.5, 0.5, 0.5], ["O", "24e", 0.2677, 0, 0]]}}, "values": {"formation_energy_eV_per_atom": -2.063, "energy_above_hull_meV_per_atom": 28, "band_gap_eV": 1.24, "gap_is_direct": false, "least_direct_gap_eV": 1.4, "density_g_per_cm3": 6.55, "volume_Å3_per_atom": 15.91, "magnetic_order": "antiferromagnetic", "kind_of_order_is_decided_in_this_method": true, "net_moment_μB_per_formula_unit": 0.0, "band_gap_with_spin_orbit_eV": 0.67, "dimensions_of_bonding": 3, "is_polar": false, "nearest_neighbours_Å": {"Pu–O": 2.01, "Bi–O": 2.29, "K–O": 3.04}, "neighbours": {"K": "12 O at 3.04 Å [KO₁₂ cuboctahedron]", "Bi": "6 O at 2.29 Å [BiO₆ octahedron]", "Pu": "6 O at 2.01 Å [PuO₆ octahedron]", "O": "1 Pu at 2.01 Å, 1 Bi at 2.29 Å and 4 K at 3.04 Å"}, "shortest_distances_of_other_pairs_Å": {"K–Bi": 3.72, "K–Pu": 3.72}, "lowest_mixture_of_other_formulas": [{"formula": "KBiO3", "space_group": "R-3", "share_of_atoms": 0.5, "formation_energy_eV_per_atom": -1.379, "structure_is_by_analogy": true}, {"formula": "K2PuO4", "space_group": "I4/mmm", "share_of_atoms": 0.35, "formation_energy_eV_per_atom": -2.456, "structure_is_from": "the Materials Project"}, {"formula": "PuO2", "space_group": "Fm-3m", "share_of_atoms": 0.15, "formation_energy_eV_per_atom": -3.613, "structure_is_from": "the Materials Project"}], "energy_above_that_mixture_meV_per_atom": 28}, "notes_on_the_results": {"notes": ["Through its 6 O, Bi shares corners with 6 Pu. Through its 6 O, Pu shares corners with 6 Bi. That count leaves out K.", "Occupations of the f shells' natural orbitals, out of 1 for each spin, with U = 1 eV on Pu: Pu, majority 0.99, 0.55 × 2, 0.54, 0.22 × 3 and minority 0.33 × 3, 0.19 × 3, 0.00. These 5f orbitals are found without spin–orbit coupling, which would mix them, so the real states are combinations of them.", "The electrons with a U may settle in several states, and this is the lowest that a search found in this cell."]}, "run_times": {"relaxation_and_ground_state": ["The learned potential PET-OMat, first guess at the structure, which DFT may not use (10 atoms): 9 s on 4 vCPUs (AMD EPYC).", "r²SCAN+U single point, 14 runs: from 7 s (10 atoms, 4×4×4 k-mesh, light settings) to 37 s (20 atoms, 32 k-points, spin-polarised, light settings) on 4 vCPUs (Intel Xeon), summing to 5.1 min.", "r²SCAN+U single point, 3 runs (spin-polarised): from 13 s (20 atoms, 108 k-points) to 13 s (10 atoms, 7×7×7 k-mesh) on 16 vCPUs (AMD EPYC), summing to 39 s.", "r²SCAN+U search for the lowest filling of the orbitals, 4 runs (16 k-points, spin-polarised, light settings): from 31 s (20 atoms) to 2.1 min (10 atoms) on 4 vCPUs (Intel Xeon), summing to 5.1 min.", "r²SCAN+U relaxation (10 atoms, 4×4×4 k-mesh, spin-polarised, 5 steps): 37 s on 4 vCPUs (Intel Xeon).", "r²SCAN+U relaxation, 4 runs (spin-polarised): from 37 s (10 atoms, 320 k-points, 5 steps) to 69 s (10 atoms, 5×5×5 k-mesh, 13 steps) on 16 vCPUs (AMD EPYC), summing to 3.4 min.", "r²SCAN+U single point with band energies, 2 runs (20 atoms, 108 k-points, spin-polarised): 19 s (bands at 19 k-points) and 22 s (bands at 40 k-points) on 16 vCPUs (AMD EPYC).", "r²SCAN+U single point with band energies (20 atoms, 25 k-points, bands at 8 k-points, spin-polarised): 56 s on 4 vCPUs (Intel Xeon).", "r²SCAN+U+SOC single point with band energies, 2 runs (20 atoms, 25 k-points): 67 s (bands at 8 k-points) and 7.2 min (with a search for the band edges over many further k-points) on 16 vCPUs (AMD EPYC).", "Together these used 4.3 vCPU-hours."]}}